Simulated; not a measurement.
{"formula": "C9H12N4O4S", "space_group": "P-1", "property": "band gap", "method": {"name": "HSE06, without phonons or spin–orbit coupling, but for the values that name the coupling", "program": "dft", "known_error": ""}, "notes": ["HSE06's band edges were sought on its k-mesh, at points where the ground state's bands lie at or near their edges, and where its own levels pointed to a narrower gap. So a place that symmetry doesn't fix is usually taken from those bands, and is only rough.", "Coordinates of k are in the reciprocal axes of the conventional cell."], "structure": {"cell": {"a": 7.773, "b": 8.744, "c": 9.43, "alpha": 65.66, "beta": 83.31, "gamma": 81.8}, "sites": [["C", "2i", 0.1363, 0.3612, 0.4248], ["C", "2i", 0.1785, 0.275, 0.9504], ["C", "2i", 0.2324, 0.8719, 0.1038], ["C", "2i", 0.2879, 0.5121, 0.7187], ["C", "2i", 0.2897, 0.9554, 0.474], ["C", "2i", 0.2891, 0.5451, 0.2047], ["C", "2i", 0.2949, 0.9926, 0.9625], ["C", "2i", 0.3052, 0.7197, 0.0984], ["C", "2i", 0.353, 0.7723, 0.5168], ["H", "2i", 0.0142, 0.3721, 0.4907], ["H", "2i", 0.1151, 0.5289, 0.8935], ["H", "2i", 0.128, 0.2853, 0.3594], ["H", "2i", 0.1464, 0.8918, 0.1937], ["H", "2i", 0.1504, 0.9786, 0.4563], ["H", "2i", 0.242, 0.3082, 0.503], ["H", "2i", 0.3136, 0.9928, 0.5665], ["H", "2i", 0.327, 0.7258, 0.4313], ["H", "2i", 0.3476, 0.2234, 0.795], ["H", "2i", 0.358, 0.0324, 0.3653], ["H", "2i", 0.4724, 0.6742, 0.9199], ["H", "2i", 0.4917, 0.745, 0.5355], ["O", "2i", 0.1649, 0.5316, 0.3181], ["O", "2i", 0.2601, 0.679, 0.6641], ["O", "2i", 0.3816, 0.4321, 0.6541], ["O", "2i", 0.3775, 0.4245, 0.1905], ["N", "2i", 0.1935, 0.4437, 0.859], ["N", "2i", 0.2745, 0.1674, 0.8971], ["N", "2i", 0.3972, 0.9211, 0.8766], ["N", "2i", 0.402, 0.7561, 0.962], ["S", "2i", 0.0461, 0.2246, 0.1119]], "relaxed_in": "r²SCAN+rVV10", "starting_structure": "a measured one from the Crystallography Open Database"}, "values": {"band_gap_eV": 3.91, "gap_type": "indirect, but nearly direct", "valence_top_at": "near k = (−0.22, 0.23, 0.48)", "conduction_bottom_at": "zone-boundary point k = (0.5, 0, 0.5)", "least_direct_gap_eV": 3.92, "least_direct_gap_at": "near k = (0.28, −0.14, 0.29)", "band_gap_with_spin_orbit_eV": 3.91}, "ground_state": {"method": "r²SCAN+rVV10", "program": "dft", "energy_above_hull_meV_per_atom": 214, "band_gap_eV": 3.07, "magnetic_order": "none"}, "notes_on_the_results": {"notes": ["At their nearest, the two edges' k-points lie 0.28 Å⁻¹ apart.", "Spin–orbit coupling doesn't change the gap in r²SCAN on this structure, and so is taken not to change HSE06's.", "The remaining notes are on the crystal's structure and ground state.", "Its volume ends 7% smaller than in the measured structure from which it began. The calculation leaves out thermal and zero-point expansion."]}, "run_times": {"this_property": ["HSE06 single point with band energies (60 atoms, 12 k-points, bands at 8 k-points): 56 s on 16 vCPUs (Intel Xeon).", "r²SCAN single point, 2 runs (60 atoms): 6 s (3×3×3 k-mesh) and 29 s (72 k-points) on 16 vCPUs.", "r²SCAN single point with band energies, 3 runs (60 atoms, 3×3×3 k-mesh): from 18 s (bands at 15 k-points) to 35 s (bands at 77 k-points) on 16 vCPUs (Intel Xeon), summing to 81 s.", "r²SCAN+SOC single point with band energies (60 atoms, 3×3×3 k-mesh, with a search for the band edges over many further k-points): 51 s on 16 vCPUs (Intel Xeon).", "Together these used 59 vCPU-minutes.", "Of these, the runs added for a study of the band edges with spin–orbit coupling (methods run: r²SCAN, r²SCAN+SOC) used 45 vCPU-minutes.", "A calculation may also rest on runs that weren't added for it."]}}